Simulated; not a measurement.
{"formula": "SrEuH2I2", "space_group": "P4mm", "property": "electric field gradients and quadrupole couplings", "method": {"name": "r²SCAN+rVV10", "program": "dft", "known_error": "In our tests on 74 crystals, none a known magnet or with a U, 83 quadrupole couplings lay typically 10% from the measured ones, but small ones can be far off, and in four salts with nearly degenerate d orbitals Fe's Mössbauer splittings were mostly 1.6 to 3 times too large."}, "notes": ["The gradients are for atoms at rest. Vzz is the tensor's principal value of largest size. A coupling is the size of eQVzz/h, for the isotope's tabulated quadrupole moment Q (Stone, IAEA, INDC(NDS)-0833, 2021). A site's number counts its element's sites in the structure's order.", "Spin–orbit coupling is left out, which can move the gradients at and beside Eu and I. In our tests it moved some heavy elements' by next to nothing, and Bi's in Bi₂Se₃ by over half.", "We haven't compared a gradient at Eu with measurement, so the known error doesn't cover it.", "The gradients are those of the magnetic state, whose order, uneven filling of the orbitals or slight distortion can give a site a gradient or an asymmetry that the structure's symmetry forbids. Where it makes a site's atoms differ, the largest is given. An NQR line leaves out the hyperfine field of that order, which would split it.", "Our tests had no ²H.", "The remaining notes are on the crystal's structure and ground state.", "r²SCAN can make the volume of a compound of divalent Eu 5% too small.", "r²SCAN puts europium's filled 4f states too high, so the real gap may be much wider than r²SCAN's.", "With spin–orbit coupling a gap in r²SCAN+rVV10 is usually too narrow, so it needn't be nearer the real one than the gap without.", "r²SCAN+rVV10 can choose the wrong magnetic order, or give one to a crystal that really has none."], "caution": "The crystal's structure or ground state is in some doubt; see the notes after the results.", "values": {"sites": {"Sr": {"Vzz_1e21_V_per_m2": 3.23, "asymmetry": 0.0, "isotope": "87Sr", "quadrupole_coupling_size_MHz": 23.8, "highest_NQR_line_MHz": 3.97}, "Eu": {"Vzz_1e21_V_per_m2": 8.58, "asymmetry": 0.0, "isotope": "151Eu", "quadrupole_coupling_size_MHz": 187, "highest_NQR_line_MHz": 56.2}, "H": {"Vzz_1e21_V_per_m2": -0.053, "asymmetry": 0.55, "isotope": "2H", "quadrupole_coupling_size_MHz": 0.0037, "highest_NQR_line_MHz": 0.0032}, "I1": {"Vzz_1e21_V_per_m2": -2.95, "asymmetry": 0.0, "Vzz_axis": "along c", "isotope": "127I", "quadrupole_coupling_size_MHz": 49.1, "highest_NQR_line_MHz": 14.7}, "I2": {"Vzz_1e21_V_per_m2": -0.74, "asymmetry": 0.0, "Vzz_axis": "along c", "isotope": "127I", "quadrupole_coupling_size_MHz": 12.4, "highest_NQR_line_MHz": 3.71}}}, "structure": {"cell": {"a": 4.253, "c": 8.378}, "sites": [["Sr", "1a", 0, 0, 0], ["Eu", "1b", 0.5, 0.5, 0.3061], ["H", "2c", 0.5, 0, 0.1563], ["I", "1a", 0, 0, 0.4805], ["I", "1b", 0.5, 0.5, 0.8199]], "relaxed_in": "r²SCAN+rVV10", "starting_structure": "a calculated one from the Open Quantum Materials Database"}, "ground_state": {"method": "r²SCAN+rVV10", "program": "dft", "energy_above_hull_meV_per_atom": 3, "magnetic_order": "ferromagnetic", "kind_of_order_is_decided_in_this_method": false}, "notes_on_the_results": {"notes": ["By Löwdin's projections, I1's p orbital along the axis of Vzz holds 1.77 electrons, and the two across it 1.74 each on average; I2's p orbital along the axis of Vzz holds 1.77 electrons, and the two across it 1.76 each on average. These counts move charge from anions to cations, so they compare only between sites with like neighbours, and to about 0.03 electron. In our tests an imbalance of under 0.2 electron followed the gradient poorly.", "The remaining notes are on the crystal's structure and ground state.", "The magnetic order is undecided, since the lowest states are too close to rank with confidence.", "The gap depends on the order: in r²SCAN+rVV10 and on the same k-points, another state, with opposed spins and no net moment, has a gap that is 0.21 eV wider."]}, "run_times": {"this_property": ["r²SCAN+rVV10 single point with electric field gradients (6 atoms, 288 k-points, spin-polarised): 46 s on 4 vCPUs (Intel Xeon).", "r²SCAN+rVV10 single point (6 atoms, 288 k-points, spin-polarised): 71 s on 4 vCPUs (Intel Xeon).", "Together these used 7.8 vCPU-minutes."]}}